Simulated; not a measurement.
{"formula": "CaRuF6", "space_group": "R-3", "property": "a calculation that gave no result", "of": {"calculation": "magnetocrystalline anisotropy", "settings": {"functional": "r2SCAN", "self-consistent": false}}, "method": {"name": "magnetocrystalline anisotropy, for the crystal as relaxed in r²SCAN", "program": "dft"}, "notes": ["The remaining notes are on the crystal's structure and ground state.", "r²SCAN can choose the wrong magnetic order, or give one to a crystal that really has none."], "caution": "The crystal's structure or ground state is in some doubt; see the notes after the results.", "structure": {"cell": {"a": 5.289, "c": 14.831}, "sites": [["Ca", "3a", 0, 0, 0], ["Ru", "3b", 0, 0, 0.5], ["F", "18f", 0.0332, 0.3813, 0.2434]], "relaxed_in": "r²SCAN", "starting_structure": "a calculated one, made by putting other elements into a structure from the Materials Project or the Crystallography Open Database and relaxing it with the learned potential PET-OMat"}, "ground_state": {"method": "r²SCAN", "program": "dft", "energy_above_hull_meV_per_atom": 0, "magnetic_order": "ferromagnetic", "kind_of_order_is_decided_in_this_method": false}, "notes_on_the_results": {"notes": ["The anisotropy is not settled, since second variation couldn't be solved, and self-consistent runs alone aren't made for an order of so low a symmetry. The finest k-mesh has 125 points, with a smearing of 0.05 eV.", "The remaining notes are on the crystal's structure and ground state.", "The magnetic order is undecided, since the lowest states are too close to rank with confidence.", "A distortion to a lower symmetry strains the crystal by up to 0.8% and shifts atoms by up to 0.03 Å, which is averaged out in the structure that is given.", "Without a U, the gap in r²SCAN of a compound with moments on an open d shell can be several times too narrow.", "The ground state leaves out spin–orbit coupling, which is strong on Ru, and can change or remove the moments, and with them the order and any gap."]}, "run_times": {"this_calculation": ["r²SCAN single point with force-theorem magnetic anisotropy, stopped by an error (8 atoms, 5×5×5 k-mesh, spin-polarised): 16 s on 16 vCPUs (AMD EPYC).", "r²SCAN single point (8 atoms, 5×5×5 k-mesh, spin-polarised): 29 s on 4 vCPUs (AMD EPYC).", "pymatgen, Ewald sums of magnetic dipoles: 1 s on 4 vCPUs (Intel Xeon).", "Together these used 6.3 vCPU-minutes."]}}